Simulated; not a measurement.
{"material": "amorphous Hf₅₂Al₃₁Si₁₇ oxide", "nominal_atomic_percent": {"Al": 10.9, "Hf": 18.28, "O": 64.85, "Si": 5.98}, "how_its_cells_were_made": "The learned potential PET-MAD-S 1.6 cooled 6 melts of about 99 atoms (starting temperature 3900 to 4500 K) at 86 to 99 K/ps, with its pressure corrected to DFT's, to 45% of their starting temperature, and then to 300 K in a few ps. VASP, in r²SCAN+rVV10 without spin, then relaxed each glass's atoms and volume at 0 K. Springs kept the hot anions from pairing. So fast a quench leaves more disorder than a real glass has, and the composition may really crystallise or unmix.", "cell": "Number 3 of 6. One cell's values scatter about the glass's.", "atoms_in_the_cell": {"Al": 10, "Hf": 18, "O": 63, "Si": 6}, "structure": {"method": "A learned potential's quench, last relaxed in r²SCAN+rVV10 by our DFT code.", "cubic_cell_side_angstrom": 10.645, "positions_angstrom": {"Al": [[9.71, 5.43, 2.17], [9.2, 1.9, 1.64], [0.38, 7.49, 10.27], [3.95, 0.57, 2.53], [2.8, 9.92, 5.02], [2.39, 5.84, 1.51], [9.71, 9.63, 0.15], [6.27, 10.5, 5.17], [7.15, 2.95, 5.62], [9.63, 1.27, 6.54]], "Hf": [[2.1, 7.1, 7.47], [9.57, 6.91, 5.55], [1.64, 2.66, 1.54], [4.39, 10.04, 7.32], [10.25, 3.33, 4.24], [7.11, 1.12, 9.19], [7.58, 7.0, 0.05], [4.74, 7.77, 1.54], [7.06, 4.84, 8.33], [1.33, 10.21, 7.9], [4.33, 4.67, 6.4], [2.75, 2.33, 5.06], [1.05, 8.17, 2.57], [9.62, 10.2, 3.8], [1.74, 3.35, 7.81], [6.73, 10.43, 1.87], [10.44, 1.85, 9.6], [3.98, 1.46, 9.91]], "O": [[3.53, 2.9, 7.02], [7.34, 2.91, 8.34], [2.72, 7.64, 1.29], [8.68, 5.37, 9.61], [10.3, 10.63, 5.59], [2.54, 5.14, 7.67], [1.51, 2.94, 3.48], [3.23, 1.43, 1.21], [8.83, 10.39, 1.49], [9.28, 7.98, 10.22], [4.01, 3.76, 4.66], [8.97, 2.72, 5.79], [5.44, 1.32, 3.07], [1.93, 2.27, 9.58], [7.09, 3.45, 3.94], [8.41, 0.46, 7.49], [1.33, 8.38, 8.86], [7.48, 1.84, 1.95], [10.42, 10.49, 9.39], [4.67, 9.72, 2.06], [4.16, 5.63, 1.02], [2.65, 0.6, 6.35], [4.28, 8.08, 7.95], [5.51, 3.62, 1.79], [0.48, 6.2, 8.97], [1.05, 3.22, 5.86], [8.86, 8.44, 6.78], [9.94, 8.06, 3.87], [6.79, 8.45, 1.36], [3.0, 10.54, 8.89], [5.24, 0.91, 8.35], [6.48, 9.55, 6.76], [0.19, 1.51, 0.9], [9.93, 3.66, 2.06], [0.38, 1.48, 7.63], [0.74, 10.04, 3.03], [6.34, 1.46, 5.74], [3.51, 6.48, 5.7], [5.82, 0.75, 0.16], [9.07, 5.49, 7.13], [9.63, 1.57, 3.4], [0.41, 6.41, 1.35], [6.36, 4.38, 6.39], [6.98, 7.08, 8.44], [1.92, 4.35, 0.78], [5.33, 7.5, 10.24], [2.2, 6.09, 3.3], [7.4, 10.1, 3.86], [5.04, 5.6, 8.19], [4.74, 7.02, 3.39], [2.34, 8.97, 6.57], [10.47, 3.74, 8.62], [0.55, 8.9, 0.76], [8.64, 1.85, 10.4], [7.56, 9.68, 9.18], [4.59, 9.89, 5.28], [8.25, 6.12, 1.63], [0.69, 6.85, 6.15], [2.87, 0.65, 3.85], [6.4, 5.09, 10.36], [4.49, 3.37, 10.04], [9.77, 5.33, 4.05], [2.59, 8.43, 4.04]], "Si": [[5.11, 4.43, 0.46], [5.37, 7.13, 8.68], [9.88, 5.26, 8.55], [6.36, 2.68, 2.76], [7.9, 9.48, 7.59], [3.32, 6.93, 4.15]]}}, "density": {"method": "The volume that VASP's r²SCAN+rVV10 gave after the learned potential's quench.", "known_error": "It was 4% from the measured density (root mean square) in 45 oxide glasses and dense films.", "g_per_cm3": 6.41}, "thermal_conductivity": {"method": "Calculated by the harmonic theory of Allen and Feldman, in r²SCAN+rVV10 without spin, by our plane-wave PAW DFT code. That relaxed the cell's atoms again at its volume, to 0.003 eV/Å, and found its force constants by perturbation theory, at 500 eV and Γ. They were interpolated to 4×4×4 wavevectors, with the long-ranged forces of the Born charges. A mode's diffusivity sums its couplings to the others by the heat flux, and we gave that sum's delta function a Gaussian's standard deviation of 1.3 meV, which is four spacings of the lower half of the modes. The modes have Bose–Einstein statistics, and the structure is frozen at every temperature. Anharmonicity, the long free paths of sound waves, any electrons' heat and a film's interfaces are left out.", "known_error": "It usually reads low, and it failed its check on films. For about 55 bulk oxide glasses at room temperature, it gave a median 0.8 of the measured value, and 0.65 to 1.1 for eight in ten. About a quarter of those were measured as diffusivities, which we multiplied by our own heat capacities. For 19 oxide and nitride films the median was 0.8 too, but that range was 0.5 to 1.6, and it predicted the changes between one laboratory's films no better than assuming none. In–Zn and In–Ga–Zn oxides read 0.45 to 0.75, and no oxide of Hf or Zr could be checked. Other temperatures are nearly unchecked, and the cold values can be much lower still, as Si₃N₄'s was at 100 K.", "at_300_k_w_per_m_k": 0.751, "along_x_y_and_z_at_300_k_w_per_m_k": [0.744, 0.753, 0.757], "by_temperature_w_per_m_k": {"100 K": 0.348, "150 K": 0.495, "200 K": 0.607, "250 K": 0.69, "300 K": 0.751, "400 K": 0.83, "500 K": 0.876, "600 K": 0.904}}, "dielectric_response": {"method": "Perturbation theory in r²SCAN+rVV10 by our DFT code, on a shifted 2×2×2 mesh, with the ions' part from the harmonic modes at Γ. One soft mode can dominate that part in a cell.", "known_error": "These weren't themselves checked against measurements. In 356 oxide cells both constants were a median 2% above those of a method in VASP, whose static constant erred by about 25% against measured oxides. That one was 1.6 to 1.8 times too high for five of nine films with much La or Zr, and only 0.4 to 0.6 of the four highest measured constants, those of Nb₂O₅, SrTa₂O₆, LaLuO₃ and a bismuth borate.", "electronic_dielectric_constant": 3.46, "static_dielectric_constant": 12.0, "mean_born_charges_e": {"Al": 2.92, "Hf": 4.67, "O": -2.12, "Si": 3.42}}, "run_times": ["r²SCAN+rVV10 relaxation, perturbation theory with a field and Allen–Feldman sums in our DFT code (97 atoms): 679 s on 16 vCPUs (AMD EPYC)."]}